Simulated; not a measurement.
{"formula": "C9H3Cl3O3", "space_group": "P2_12_12_1", "property": "electric field gradients and quadrupole couplings", "method": {"name": "r²SCAN+rVV10", "program": "dft", "known_error": "In our tests on 74 crystals, 83 quadrupole couplings of various elements lay typically 10% from the measured ones, and within 25% four times in five, though small ones can be far off."}, "notes": ["The gradients are for atoms at rest. Vzz is the tensor's principal value of largest size. A coupling is the size of eQVzz/h, for the isotope's tabulated quadrupole moment Q (Stone, IAEA, INDC(NDS)-0833, 2021). A site's number counts its element's sites in the structure's order.", "Our tests had no ²H. Where water or a CH₃, NH₃ or NH₄ group turns, a measured coupling is an average, and can be far smaller.", "The remaining notes are on the crystal's structure and ground state.", "In a crystal of molecules, the gap in r²SCAN+rVV10 was typically 35 to 45% narrower than by G₀W₀ in our tests."], "caution": "Some of these results are doubtful; see the notes after them.", "structure": {"cell": {"a": 6.255, "b": 7.991, "c": 19.513}, "sites": [["C", "4a", 0.0273, 0.0028, 0.1158], ["C", "4a", 0.0494, 0.748, 0.9337], ["C", "4a", 0.0603, 0.7331, 0.1701], ["C", "4a", 0.1346, 0.1844, 0.3585], ["C", "4a", 0.1335, 0.1631, 0.0997], ["C", "4a", 0.142, 0.8914, 0.1569], ["C", "4a", 0.1718, 0.6073, 0.2125], ["C", "4a", 0.1704, 0.4573, 0.4107], ["C", "4a", 0.249, 0.2963, 0.3988], ["H", "4a", 0.1943, 0.0596, 0.3489], ["H", "4a", 0.2053, 0.07, 0.6777], ["H", "4a", 0.2622, 0.5431, 0.4419], ["O", "4a", 0.0586, 0.1547, 0.5334], ["O", "4a", 0.1229, 0.4638, 0.2177], ["O", "4a", 0.1865, 0.803, 0.614], ["Cl", "4a", 0.0265, 0.8099, 0.4464], ["Cl", "4a", 0.0306, 0.4608, 0.5761], ["Cl", "4a", 0.1054, 0.314, 0.7605]], "relaxed_in": "r²SCAN+rVV10", "starting_structure": "a measured one from the Crystallography Open Database"}, "values": {"sites": {"C1": {"Vzz_1e21_V_per_m2": -1.76, "asymmetry": 0.98}, "C2": {"Vzz_1e21_V_per_m2": -3.8, "asymmetry": 0.67}, "C3": {"Vzz_1e21_V_per_m2": -1.78, "asymmetry": 0.93}, "C4": {"Vzz_1e21_V_per_m2": 4.29, "asymmetry": 0.17}, "C5": {"Vzz_1e21_V_per_m2": -3.8, "asymmetry": 0.63}, "C6": {"Vzz_1e21_V_per_m2": 4.2, "asymmetry": 0.14}, "C7": {"Vzz_1e21_V_per_m2": -3.85, "asymmetry": 0.62}, "C8": {"Vzz_1e21_V_per_m2": 4.41, "asymmetry": 0.19}, "C9": {"Vzz_1e21_V_per_m2": -1.78, "asymmetry": 0.99}, "H1": {"Vzz_1e21_V_per_m2": 2.8, "asymmetry": 0.04, "isotope": "2H", "quadrupole_coupling_size_MHz": 0.193, "highest_NQR_line_MHz": 0.147}, "H2": {"Vzz_1e21_V_per_m2": 2.77, "asymmetry": 0.03, "isotope": "2H", "quadrupole_coupling_size_MHz": 0.192, "highest_NQR_line_MHz": 0.145}, "H3": {"Vzz_1e21_V_per_m2": 2.77, "asymmetry": 0.04, "isotope": "2H", "quadrupole_coupling_size_MHz": 0.191, "highest_NQR_line_MHz": 0.145}, "O1": {"Vzz_1e21_V_per_m2": -14.7, "asymmetry": 0.28, "isotope": "17O", "quadrupole_coupling_size_MHz": 9.11, "highest_NQR_line_MHz": 2.69}, "O2": {"Vzz_1e21_V_per_m2": -14.4, "asymmetry": 0.29, "isotope": "17O", "quadrupole_coupling_size_MHz": 8.94, "highest_NQR_line_MHz": 2.64}, "O3": {"Vzz_1e21_V_per_m2": -14.5, "asymmetry": 0.3, "isotope": "17O", "quadrupole_coupling_size_MHz": 8.95, "highest_NQR_line_MHz": 2.64}, "Cl1": {"Vzz_1e21_V_per_m2": 30.1, "asymmetry": 0.33, "Vzz_axis": "towards a neighbouring C", "isotope": "35Cl", "quadrupole_coupling_size_MHz": 59.5, "highest_NQR_line_MHz": 30.3}, "Cl2": {"Vzz_1e21_V_per_m2": 29.8, "asymmetry": 0.35, "Vzz_axis": "towards a neighbouring C", "isotope": "35Cl", "quadrupole_coupling_size_MHz": 58.9, "highest_NQR_line_MHz": 30.1}, "Cl3": {"Vzz_1e21_V_per_m2": 29.8, "asymmetry": 0.32, "Vzz_axis": "towards a neighbouring C", "isotope": "35Cl", "quadrupole_coupling_size_MHz": 58.8, "highest_NQR_line_MHz": 29.9}}}, "ground_state": {"method": "r²SCAN+rVV10", "program": "dft", "energy_above_hull_meV_per_atom": 213, "magnetic_order": "none"}, "notes_on_the_results": {"notes": ["By Löwdin's projections, Cl1's p orbital along the axis of Vzz holds 1.33 electrons, and the two across it 1.91 each on average; Cl2's p orbital along the axis of Vzz holds 1.33 electrons, and the two across it 1.91 each on average; Cl3's p orbital along the axis of Vzz holds 1.33 electrons, and the two across it 1.91 each on average. These counts move charge from anions to cations, so they compare only between sites with like neighbours, and to about 0.03 electron. In our tests such counts followed large changes of a gradient, but not always those of about 10%.", "Where the asymmetry is near 1, Vzz's sign and axis say little.", "The remaining notes are on the crystal's structure and ground state.", "The crystal's relaxation moved far from the starting structure.", "Its volume ends 9% smaller and its cell's c ends 8% shorter than in the measured structure from which it began. The calculation leaves out thermal and zero-point expansion."]}, "run_times": {"this_property": ["r²SCAN+rVV10 single point with electric field gradients (72 atoms, 40 k-points): 51 s on 16 vCPUs (Intel Xeon).", "r²SCAN+rVV10 single point (72 atoms, 40 k-points): 2.0 min on 16 vCPUs (Intel Xeon).", "Together these used 45 vCPU-minutes."]}}